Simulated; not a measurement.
{"property": "XPS core-level shifts at a defect", "host": "silicon", "formula": "Si", "space_group": "Fd-3m", "defect": "Ge on a site of Si next to Zn on a site of Si", "symbol": "Ge_Si–Zn_Si(-2)", "charge": -2, "series": ["Core-level shifts of Ge in silicon", "Core-level shifts of Zn in silicon", "Core-level shifts of the host's atoms around a guest on a site of Si next to Zn on a site of Si in silicon"], "method": "Every value is calculated by DFT, and not measured, in the plane-wave PAW program VASP 6.6.1. The cell has 216 sites, on a lattice from r²SCAN in our DFT code, with one mean-value k-point, a cutoff of 410 eV, a finer grid for the density than usual and the PAW files Ge_d_GW, Si_GW and Zn. The start is the lowest state of this charge in an earlier search of many sites, shapes and spins, in r²SCAN and HSE06. Its relaxation is in the meta-GGA r²SCAN, as a closed shell. That state's bonds, charges and core levels are used to choose at most three atoms, within 5.5 Å of the defect. On that structure, r²SCAN, the screened hybrid HSE06 and the GGA PBEsol give each one's binding energy as the difference of two total energies (ΔSCF), without and with a whole core hole. Its electron leaves the cell, the valence electrons relax, and the atoms and the other core electrons are held. The hole has no spin, and there is no spin–orbit coupling. Such an energy holds a constant of the PAW file, so only its shift is given, from a reference in the same supercell. Our own code aligns each cell with the perfect one by its far atoms' core levels, and takes out the potential of a charged defect's images, as Kumagai and Oba's point charges (Phys. Rev. B 89, 195205) in the crystal's calculated static permittivity. The warm-ups start from neutral atoms' density, which in a charged cell draws a harmless warning from VASP's mixer (BRMIX).", "definitions": "A positive shift is to a higher binding energy. It's that between two peaks of one sample, with one Fermi level, in the limit of few defects. A defect that moves the Fermi level also moves all the peaks together, which isn't counted. A charged defect's own potential is counted, with no screening by free carriers or by a nearby defect of the other sign. The initial-state part is from the Kohn–Sham core level in the ground state, and the screening part is the rest, which is negative where the electrons screen the hole better than at the reference. The final state is the one that an SCF with a closed shell reached, and there are no satellites, widths or intensities. Few atoms lie beside a dilute defect, so a shift doesn't show that its peak could be seen. A small v is a vacancy.", "lab_check": "This method missed its lab check, whose mark was a mean miss of 25%. On 36 shifts of a host's atom with one or two known bonds changed, r²SCAN's mean miss was 0.63 eV, or 56% of the measured shifts' mean size (59% in HSE06 and 52% in PBEsol). Of the 34 that were measured at 0.3 eV or more, it gave 33 the right sign and 1 almost no shift, but it gave the smaller shift of Si–H in silicon the wrong sign. All are lines of O, C, Si, Ge or As, so no metal's line was checked, and none was measured at a lone defect in a bulk crystal. They are of the same bond at a surface, at an interface or in a film, where its strain, screening and charge differ. Our shift was too large in 13 of the 14 where our defect was charged (mostly O–H), and too small in 15 of the 22 where it was neutral. On 6 shifts between two forms of a guest, mostly in heavily doped or implanted samples, r²SCAN's mean miss was 2.55 eV (89%), with every sign right. Most of that miss is from two shifts in SiO₂ between forms of opposite charge, which it made about 2.5 times too large.", "known_error": "In our tests in r²SCAN, a cell about twice as large moved 35 shifts at 16 charged defects by a mean 0.02 eV (1.5% of their mean size) and at most 0.08, and 12 shifts at 6 neutral ones by a mean 0.04 eV (6%) and at most 0.15, at a deep defect in silicon. A cutoff of 600 eV with harder PAW files for the light elements moved 20 shifts by a mean 0.01 eV (0.7%). Like atoms' core levels in the perfect cells differ by up to 0.04 eV, and mostly by under 0.01, so a shift of under 0.1 eV means little. Searching 61 defects again, with three times the random moves, found a lower state at 7 of their 183 stable charges (4%).", "notes": ["With one k-point, atoms that should be alike beside a deep defect in silicon can differ in their places and shifts, and the most shifted of them is the one given. ", "In our tests on a few gas molecules, the frozen core of this PAW file for Si made Si 2p shifts about 10% larger than all-electron ΔSCF's in PySCF with bonds to F or Cl, and about 20% with bonds to O."], "lines": [{"line": "Ge 2p", "atom": "Ge1", "which": "the defect's own Ge", "neighbours_in_r²SCAN": "3 Si at 2.38 Å and 1 Zn at 2.39 Å", "against": "the line of Ge_Si(0) in the same crystal", "shift_eV": {"r²SCAN": -1.24, "HSE06": -1.26, "PBEsol": -1.13}, "agreement_between_methods": "The three methods agree on the sign. They span 0.13 eV, or 11% of their mean size.", "parts_in_r²SCAN_eV": {"initial_state": -1.2, "screening": -0.04}, "alignment_and_images_included_in_r²SCAN_eV": -0.45, "reference_sites_in_r²SCAN": [{"neighbours": "4 Si at 2.39 to 2.40 Å"}]}, {"line": "Zn 2p", "atom": "Zn2", "which": "the defect's own Zn", "neighbours_in_r²SCAN": "3 Si at 2.33 to 2.34 Å and 1 Ge at 2.39 Å", "against": "the line of Zn_Si(-2) in the same crystal", "shift_eV": {"r²SCAN": 0.0, "HSE06": 0.0, "PBEsol": 0.0}, "agreement_between_methods": "The three methods agree that it's within 0.1 eV of zero. They span 0.00 eV.", "parts_in_r²SCAN_eV": {"initial_state": -0.07, "screening": 0.07}, "alignment_and_images_included_in_r²SCAN_eV": -0.01, "reference_sites_in_r²SCAN": [{"neighbours": "4 Si at 2.34 Å"}]}, {"line": "Si 2p", "atom": "Si4", "which": "the Si whose bonds the defect changes most, or one of several such, which is on or near a site of its own, 2.3 Å from the nearest part of the defect", "neighbours_in_r²SCAN": "1 Zn at 2.33 Å and 3 Si at 2.34 Å", "against": "the line of Si in the perfect crystal", "shift_eV": {"r²SCAN": -1.29, "HSE06": -1.32, "PBEsol": -1.18}, "agreement_between_methods": "The three methods agree on the sign. They span 0.14 eV, or 11% of their mean size.", "parts_in_r²SCAN_eV": {"initial_state": -1.28, "screening": -0.01}, "alignment_and_images_included_in_r²SCAN_eV": -0.45, "reference_sites_in_r²SCAN": [{"neighbours": "4 Si at 2.36 Å"}]}], "structure_in_r²SCAN": {"shape": "One Ge lies on a 4-fold site of Si, with 3 Si at 2.38 Å and 1 Zn at 2.39 Å. One Zn lies on a 4-fold site of Si, with 3 Si at 2.33 to 2.34 Å and 1 Ge at 2.39 Å. Those two atoms are 2.39 Å apart.", "largest_force_eV_per_Å": 0.02, "triplet_above_the_closed_shell_at_this_structure_and_k_point_eV": 0.81, "nearest_and_most_shifted_atoms": {"columns": "atom, x, y and z (Å from the defect's middle), and initial-state shift (eV; Ge 2p, Si 2p and Zn 2p) from its own site in the perfect crystal, or for one of the defect's own atoms from its reference", "rows": ["Ge1 -0.686 0.694 0.686 -1.20", "Zn2 0.687 -0.694 -0.686 -0.07", "Si3 -0.713 -2.005 -2.013 -1.28", "Si4 2.013 -2.006 0.714 -1.28", "Si5 2.005 0.714 -2.005 -1.24", "Si6 -2.093 2.094 -0.630 -0.62", "Si7 0.630 2.095 2.093 -0.62", "Si8 -2.089 -0.626 2.089 -0.62", "Si9 3.367 -0.611 -3.367 -0.63", "Si10 3.372 -3.371 -0.610 -0.64", "Si11 0.610 -3.371 -3.372 -0.63", "Si12 2.008 3.426 0.715 -0.51", "Si13 -0.715 3.426 -2.009 -0.51", "Si14 0.680 -3.363 2.075 -0.64", "Si15 -2.075 -3.363 -0.680 -0.64", "Si16 -0.712 -2.004 3.420 -0.51", "Si17 3.369 -0.676 2.080 -0.64", "Si18 -2.080 -0.676 -3.369 -0.64"]}, "references": {"Ge_Si(0)": "One Ge lies on a 4-fold site of Si, with 4 Si at 2.39 to 2.40 Å.", "Zn_Si(-2)": "One Zn lies on a 4-fold site of Si, with 4 Si at 2.34 Å."}, "primitive_cell_Å": ["0.0000 2.7221 -2.7221", "-2.7221 -2.7221 0.0000", "0.0000 2.7221 2.7221"], "supercell_matrix": [[-3, -6, -3], [-3, 0, 3], [-3, 0, -3]], "nearest_image_Å": 16.3}, "run_times": ["r²SCAN relaxation in VASP, with core levels and a triplet's single point, 3 runs (216 atoms): 1,030 to 1,452 s each on 16 vCPUs (AMD EPYC, Intel Xeon).", "r²SCAN relaxation of the perfect cell in VASP, with core levels (216 atoms): 643 s on 16 vCPUs (AMD EPYC).", "r²SCAN single point in VASP, and its Bader charges in critic2 (216 atoms): 1,472 s on 16 vCPUs (AMD EPYC).", "r²SCAN single points without a core hole and with each, in VASP, from a semilocal warm-up, 4 runs (216 atoms): 648 to 2,846 s each on 16 vCPUs (AMD EPYC, Intel Xeon).", "HSE06 single point without a core hole, in VASP, from a semilocal warm-up, 4 runs (216 atoms): 1,165 to 1,667 s each on 16 vCPUs (AMD EPYC, Intel Xeon).", "HSE06 single point with a core hole, in VASP, from a semilocal warm-up, 6 runs (216 atoms): 1,073 to 2,114 s each on 16 vCPUs (AMD EPYC, Intel Xeon).", "PBEsol single points without a core hole and with each, in VASP, from a semilocal warm-up, 4 runs (216 atoms): 422 to 1,925 s each on 16 vCPUs (AMD EPYC).", "PBEsol single point without a core hole, in VASP, from a semilocal warm-up (216 atoms): 143 s on 16 vCPUs (Intel Xeon)."]}